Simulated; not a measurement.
{"material": "amorphous Al₃O₃N", "defect": "Si in place of Al", "method": "These results are calculated by density functional theory, in the hybrid HSE06 unless a key names another functional. The film is modelled by 6 periodic cells, with no surface, which were chosen from 12 for a low energy and a wide gap. First the learned potential PET-MAD-S 1.6 quenched them from the melt at about 60 K/ps, with springs to keep hot anions from pairing. r²SCAN then aged each by keeping whichever of over 100 local disturbances lowered it, and r²SCAN+rVV10 relaxed it to zero stress. Plain r²SCAN then relaxed its atoms once more. Each site is a random Al atom of a cell. The film only relaxes about the defect, and isn't melted or annealed with it, so an impurity that was there during growth may be bonded otherwise. Our plane-wave PAW DFT code relaxed each charge at fixed volume and spin, first in r²SCAN (500 eV) from distorted starts and from the neighbouring charges' structures, and then in HSE06 (450 eV) from the best of those, at the k-point (¼, ¼, ¼), with Γ too for the band edges. Spin–orbit coupling and zero-point motion are left out. Charged cells have Kumagai and Oba's correction, and vertical levels that of Gake et al., both in our own code, with the film's dielectric constants from perturbation theory in r²SCAN, at Γ in one to three of its cells.", "known_error": "In our tests, mostly on vacancies, H and main-group guests in oxides and nitrides, a site's thermodynamic level in HSE06 moved by 0.05 eV in VASP at the same structures (root mean square), by 0.2 in a cell four times as large, and by 0.2 with 60% more starts, which moved a mean of six sites by 0.1. Most hardly moved, and a few by 1 eV or more. Those starts moved HSE06's vertical levels by 0.4 eV, and formation energies in both HSE06 and r²SCAN by 0.2, apart from two sites in Si₃N₄. Where we compared them, HSE06's gaps of such cells lay from about 1.5 eV under measured ones (SiO₂ and AlN) to about 1 over (Nb₂O₅), so whether a level near an edge is in a real film's gap isn't settled.", "check_against_measurements": "We found no measured level of an identified defect in an amorphous nitride. In HSE06, eleven vertical levels in amorphous oxides were 0.9 eV from measured absorption, photoemission and detrapping energies (root mean square), which misses our bar of 0.6, though an absorption also has the attraction that these leave out. The error in a change was 1.2 eV, against 2.1 for predicting none. HSE06's thermodynamic levels in two silicate glasses failed against redox potentials in melts: under 80% of pairs were in order, and changes were worse than predicting none. A melt compensates each charge and these cells don't, and the errors follow the defect's charge, by about 1 eV for each unit.", "definitions": "A level is the Fermi level at which two relaxed charges are equal in energy, whatever barrier lies between them. A vertical level keeps the atoms of its first charge, and has no attraction between electron and hole. Each method's edges are its own highest filled and lowest empty levels of the same cell with nothing added. They can be tail states, and they and the film's own traps can lie on the miscoordinated atoms that a fast quench leaves. U is the level at which a charge gains an electron less that at which it loses one. It is given only at sites where every carrier is on or beside the defect, and the spin on the Si changes in both steps with no bond between anions made or broken, so its mean needn't be the difference of the mean levels. A carrier counts as spread if under about half of it lies in a sphere of 15 atoms' volume. So small a cell can't hold a shallow, hydrogen-like state. A state with no unpaired electron is spin-restricted. Each method has its own state of each charge, which is the lowest that it found, except that one with a spread carrier has to be 0.7 eV lower to count, and one with a carrier trapped elsewhere 0.5 eV. Charges that weren't tried can be lower, as the film itself can trap further carriers. A bond is any contact within 0.45 Å of the covalent radii's sum that no third atom bridges at over 80°. Formation energies have the Fermi level at the method's own valence edge, and exchange atoms with Si and fcc Al. They leave out what the glass itself gained, where undoing the defect shows a gain. If the Si held all the change, its formal valence would be the charge plus 3. An atom's spin or share is that in its Voronoi cell.", "charges_tried": ["+1", "0", "−1"], "site": "3 of 6", "place_angstrom": [10.03, 10.27, 1.04], "bonds_of_the_Al_that_was_there_in_r2scan": "O at 1.77, N at 1.92, N at 1.93, N at 2.04 Å", "the_host_cells_atoms_by_number_of_bonds_in_r2scan": {"Al": {"4": 30, "5": 18}, "N": {"4": 16}, "O": {"2": 2, "3": 42, "4": 4}}, "structure_before_relaxing_made_from_the_r2scan_host": {"lattice_angstrom": [[10.847, -0.147, 0.051], [-0.147, 10.408, 0.004], [0.052, 0.003, 10.588]], "positions_angstrom": {"Al1": [5.86, 2.33, 2.82], "Al2": [1.14, 2.17, 2.41], "Al3": [4.69, 9.88, 2.21], "Al4": [3.04, 9.25, 5.79], "Al5": [9.18, 1.27, 5.56], "Al6": [9.52, 7.9, 7.76], "Al7": [4.68, 2.75, 0.03], "Al8": [5.92, 0.43, 5.23], "Al9": [10.06, 4.05, 5.0], "Al10": [2.42, 0.37, 0.4], "Al11": [1.99, 4.56, 0.81], "Al12": [1.47, 9.47, 2.86], "Al13": [9.42, 0.14, 8.49], "Al14": [7.47, 4.76, 3.58], "Al15": [8.58, 6.96, 5.3], "Al16": [4.9, 5.18, 2.05], "Al17": [6.89, 4.05, 8.96], "Al18": [5.64, 7.98, 4.81], "Al19": [2.44, 7.37, 8.73], "Al20": [6.34, 5.87, 6.72], "Al21": [0.89, 0.47, 5.05], "Al22": [10.2, 4.46, 2.13], "Al23": [5.68, 1.52, 8.08], "Al24": [4.37, 9.82, 9.83], "Al25": [8.96, 5.16, 7.71], "Al26": [10.89, 2.48, 7.29], "Al27": [6.15, 7.39, 1.9], "Al28": [7.28, 9.1, 10.59], "Al29": [8.81, 2.18, 2.23], "Al30": [2.03, 5.33, 3.52], "Al31": [9.88, 5.41, 10.22], "Al32": [7.65, 1.55, 0.05], "Al33": [7.11, 3.13, 5.82], "Al34": [10.86, 2.39, 10.4], "Al35": [1.05, 7.64, 5.66], "Al36": [4.49, 4.1, 4.77], "Al37": [3.51, 6.43, 6.39], "Al38": [8.67, 9.84, 3.88], "Al39": [9.2, 7.65, 2.17], "Al40": [1.35, 4.98, 6.85], "Al41": [6.47, 8.73, 7.71], "Al42": [3.14, 1.87, 6.47], "Al43": [3.14, 7.53, 0.86], "Al44": [1.42, 9.88, 8.01], "Al45": [0.61, 7.22, 1.1], "Al46": [3.24, 3.97, 8.44], "Al47": [5.34, 6.79, 9.55], "N48": [9.84, 6.17, 1.33], "N49": [2.04, 6.25, 1.81], "N50": [10.41, 4.31, 6.87], "N51": [2.11, 8.34, 7.2], "N52": [4.8, 6.65, 0.9], "N53": [2.94, 9.36, 1.62], "N54": [2.71, 5.7, 8.02], "N55": [0.28, 4.31, 0.18], "N56": [7.26, 4.31, 7.17], "N57": [1.93, 5.99, 5.39], "N58": [0.84, 1.2, 0.79], "N59": [6.37, 2.37, 9.6], "N60": [6.18, 3.52, 4.22], "N61": [-0.07, 8.85, 1.8], "N62": [8.71, -0.05, 10.26], "N63": [1.57, 9.09, 4.64], "O64": [4.05, 1.11, 0.27], "O65": [1.88, 3.29, 7.37], "O66": [5.08, 3.45, 1.61], "O67": [7.68, 0.53, 4.61], "O68": [6.18, 9.21, 5.92], "O69": [4.01, 10.74, 5.91], "O70": [8.46, 3.96, 2.39], "O71": [9.21, 0.36, 2.44], "O72": [1.53, 0.82, 3.41], "O73": [4.01, 7.81, 5.34], "O74": [1.78, 0.65, 6.67], "O75": [6.71, 6.66, 5.12], "O76": [5.5, 5.04, 9.3], "O77": [10.02, 6.49, 8.78], "O78": [7.69, 8.11, 1.38], "O79": [3.37, 2.87, 5.1], "O80": [7.11, 1.71, 1.76], "O81": [9.13, 1.43, 7.29], "O82": [5.59, 9.62, 0.63], "O83": [3.95, 8.03, 9.59], "O84": [6.5, 5.83, 2.6], "O85": [10.93, 1.62, 8.85], "O86": [5.53, 8.53, 3.12], "O87": [6.33, 1.68, 6.46], "O88": [3.89, 5.17, 3.5], "O89": [9.89, 10.2, 5.06], "O90": [8.23, 9.2, 7.74], "O91": [0.24, 4.96, 3.65], "O92": [4.14, 2.42, 7.94], "O93": [1.62, 7.53, 10.26], "O94": [5.42, 7.16, 7.59], "O95": [10.42, 2.67, 2.74], "O96": [10.18, 7.5, 6.08], "O97": [-0.25, 9.47, 8.3], "O98": [6.72, 7.94, 9.44], "O99": [3.24, 3.76, 10.23], "O100": [8.67, 2.87, 5.01], "O101": [8.14, 6.7, 7.09], "O102": [2.55, 10.19, 9.34], "O103": [8.51, 4.61, 9.43], "O104": [8.79, 5.36, 4.62], "O105": [0.13, 2.18, 5.47], "O106": [5.47, 10.18, 8.47], "O107": [4.74, 5.15, 6.16], "O108": [8.63, 8.07, 3.82], "O109": [5.2, 0.76, 3.4], "O110": [9.16, 2.33, 0.44], "O111": [2.15, 3.59, 2.28], "Si112": [10.03, 10.27, 1.04]}}, "gap_in_hse06_ev": 4.9, "gap_in_r2scan_ev": 3.96, "levels": [{"charges": "+1/0", "above_valence_edge_in_hse06_ev": 3.98, "below_conduction_edge_in_hse06_ev": 0.92, "above_valence_edge_in_r2scan_ev": 3.14}, {"charges": "0/−1", "above_valence_edge_in_hse06_ev": 3.7, "below_conduction_edge_in_hse06_ev": 1.2, "above_valence_edge_in_r2scan_ev": 3.06}, {"charges": "+1/−1", "above_valence_edge_in_hse06_ev": 3.84, "below_conduction_edge_in_hse06_ev": 1.06, "above_valence_edge_in_r2scan_ev": 3.1}], "vertical_levels": [{"from_charge": "0", "to_charge": "+1", "above_valence_edge_in_hse06_ev": 1.54, "below_conduction_edge_in_hse06_ev": 3.36}, {"from_charge": "0", "to_charge": "−1", "above_valence_edge_in_hse06_ev": 4.97, "below_conduction_edge_in_hse06_ev": -0.08, "notes_on_hse06": ["Here it lies within the conduction band."]}, {"from_charge": "−1", "to_charge": "0", "above_valence_edge_in_hse06_ev": 2.34, "below_conduction_edge_in_hse06_ev": 2.55}], "u_by_charge_in_hse06_ev": {"0": -0.28}, "states_in_hse06": [{"charge": "+1", "unpaired_electrons": 0, "lowest_of_the_charges_tried_at_fermi_levels": "below 3.84 eV", "formation_energy_in_r2scan_ev": -0.53, "correction_included_in_hse06_ev": 0.23, "bonds_of_the_added_Si": "O at 1.66, N at 1.77, N at 1.78, N at 1.87 Å", "unpaired_electrons_tried_in_either_method": [0], "starts": {"HSE06": 1, "r²SCAN": 8}, "largest_force_ev_per_angstrom": 0.028, "relaxed_positions_of_atoms_that_moved_over_0.15_angstrom": {"Al46": [3.67, 4.22, 8.51], "N58": [0.69, 1.06, 0.77], "N62": [8.85, -0.12, 10.38], "O76": [5.36, 5.0, 9.11], "O111": [2.18, 3.43, 2.12]}}, {"charge": "0", "unpaired_electrons": 1, "carriers": "on or beside the defect", "formation_energy_in_r2scan_ev": 2.61, "bonds_of_the_added_Si": "O at 1.69, N at 1.77, N at 1.78 Å", "atoms_with_most_spin": [{"atom": "Si112", "spin": 0.56}, {"atom": "N62", "spin": 0.13, "from_the_added_atom_angstrom": 3.0, "bonds": "Al at 1.75, Al at 1.78, Al at 1.80 Å"}], "unpaired_electrons_tried_in_either_method": [1], "starts": {"HSE06": 1, "r²SCAN": 17}, "largest_force_ev_per_angstrom": 0.041, "relaxed_positions_of_atoms_that_moved_over_0.15_angstrom": {"Al13": [9.21, 0.02, 8.39], "Al44": [1.31, 10.0, 8.07], "Al46": [3.46, 4.14, 8.45], "N61": [0.02, 8.84, 1.96], "N62": [8.22, 0.08, 9.89], "O65": [2.0, 3.37, 7.3], "O71": [9.3, 0.26, 2.31], "O76": [5.31, 5.03, 9.11], "O81": [9.3, 1.39, 7.28], "O85": [11.21, 1.69, 8.87], "O90": [8.18, 9.09, 7.56], "Si112": [10.28, 10.13, 1.18]}}, {"charge": "−1", "unpaired_electrons": 0, "carriers": "on or beside the defect", "lowest_of_the_charges_tried_at_fermi_levels": "above 3.84 eV", "formation_energy_in_r2scan_ev": 5.66, "correction_included_in_hse06_ev": 0.18, "bonds_of_the_added_Si": "O at 1.79, N at 1.84, N at 1.89 Å", "other_minima": [{"uncorrected_energy_over_this_in_hse06_ev": 0.08, "unpaired_electrons": 0}, {"uncorrected_energy_over_this_in_hse06_ev": 0.99, "unpaired_electrons": 2, "carriers": "some trapped elsewhere in the film"}], "unpaired_electrons_tried_in_either_method": [0, 2], "starts": {"HSE06": 3, "r²SCAN": 19}, "largest_force_ev_per_angstrom": 0.017, "relaxed_positions_of_atoms_that_moved_over_0.15_angstrom": {"Al12": [1.57, 9.47, 2.98], "Al13": [9.15, 0.01, 8.36], "Al29": [8.84, 2.09, 2.1], "Al32": [7.52, 1.64, -0.07], "Al44": [1.28, 10.04, 8.09], "Al46": [3.48, 4.16, 8.45], "N51": [2.02, 8.47, 7.27], "N59": [6.21, 2.52, 9.63], "N61": [0.06, 8.81, 2.04], "N62": [7.92, 0.16, 9.65], "O65": [2.01, 3.39, 7.3], "O71": [9.31, 0.25, 2.31], "O76": [5.28, 5.07, 9.08], "O81": [9.34, 1.4, 7.27], "O85": [11.25, 1.68, 8.86], "O90": [8.17, 9.06, 7.5], "O97": [-0.39, 9.49, 8.23], "O106": [5.26, 10.18, 8.4], "O110": [9.14, 2.2, 0.33], "Si112": [10.24, 10.01, 1.04]}}]}